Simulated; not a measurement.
{"material": "HfRh₃ on InAs(001)", "family": "metallic compounds on III–V and II–VI semiconductors", "design": {"semiconductor": "InAs", "face": "(001)", "contact": "HfRh3"}, "name": "HfRh₃ on InAs(001)", "semiconductor": "InAs", "semiconductor_face": "(001)", "contact": "HfRh3", "contact_structure": "relaxed from COD 1537856", "contact_space_group": "Pm-3m", "spin": "none, so any magnetic order is left out", "terminating_element": null, "segregated_element": null, "method": "Periodic cells of alternating semiconductor and contact, each with two interfaces and its own orientation of the contact, which takes the strain. The learned potential PET-MAD chose each cell's endings and arrangement. Our DFT code then relaxed all but the semiconductor's middle in r²SCAN (PAW, 480 eV). A barrier joins r²SCAN's Fermi level to the bulk's HSE06 band edges through the electrostatic potential in that middle, with spin–orbit coupling in the valence edge. It and the interface energy are means of the cell's two interfaces. The interface energy is against the bulk semiconductor and the strained contact, whose strain energy is the learned potential's, at the chemical potentials given, and against the pure element for any added atoms. A relaxation has settled once its forces are under 0.12 eV/Å and the next step promises under 0.03 eV, or once they are under 0.35 eV/Å and two steps have gained under 0.03 eV.", "check_against_measurements": {"summary": "This method failed its comparison with measurements on such contacts. Against 47 published barriers of cleanly laid contacts on III–V crystals, nearly all pure metals and two on an antimony-covered face, it was 0.30 eV off (root mean square), and 0.19 eV too low on average. The difference between two contacts on one crystal was 0.22 eV off, which is worse than the 0.17 eV of predicting none, though the difference between two semiconductors under one metal did beat that. These compounds, the ordered alloys and interface energies are unchecked. So these values are this method's, and aren't known to be a real contact's.", "properties": {}}, "notes": ["with one cell, the barrier is that of the arrangement found, and another search could give a different one", "arsenic's chemical potential is against its layers as r²SCAN relaxed them, which lie much further apart than in grey arsenic", "every interface is clean and at 0 K; the search lets the outer 3 to 4 Å of each crystal mix, which for a reactive metal can take up most or all of the contact, as that may be only 11 Å thick", "the search is short and can miss the lowest arrangement, and the barriers have no image lowering or band bending", "the k-mesh is shifted to leave out the zone's centre, so states at a band's very edge aren't sampled; a negative barrier means that the Fermi level lies in the band, and its size is rough", "VASP supplied the band edges' small steps from the k-mesh to the true extrema, and the spin–orbit shift"], "caution": "Some of these results are doubtful; see the notes after them.", "electron_barrier_eV": -0.22, "hole_barrier_eV": 0.46, "hse06_band_gap_eV": 0.25, "interface_energy_J_per_m2": 0.49, "values_are": "means over the cells", "cells_without_a_result": 0, "barrier_standard_error_eV": 0.14, "barrier_standard_error_is": "from the 0.14 eV by which such a contact's cells usually scatter", "chemical_potentials_against_the_elements_eV": {"In": -0.39, "As": -0.39, "Hf": -1.56, "Rh": -0.52}, "cells": [{"contact_face": "(100)", "contact_strains_percent": [-1.4, -1.4], "area_angstrom2": 74.6, "formula": "As32Hf15In31Rh48", "electron_barrier_eV": -0.22, "hole_barrier_eV": 0.46, "interface_energy_J_per_m2": 0.49, "rough_electron_barriers_at_the_semiconductors_upper_and_lower_faces_from_the_field_in_its_middle_eV": [-0.31, -0.12], "k_mesh": [4, 4, 1], "largest_force_eV_per_angstrom": 0.107, "relaxation_settled": true, "thickest_mixed_layer_angstrom": 0.7, "contact_atoms": 63, "contact_atoms_over_3.6_angstrom_from_the_semiconductors": 30, "structure_from_the_learned_potential": {"lattice_angstrom": [[8.638, 0.0, 0.0], [0.0, 8.638, 0.0], [2.413, -0.979, 35.516]], "species": ["Hf", "Hf", "Hf", "Hf", "Rh", "Rh", "Hf", "Rh", "Rh", "Rh", "As", "Rh", "As", "Rh", "Rh", "As", "As", "In", "Rh", "Rh", "In", "In", "In", "In", "In", "As", "As", "As", "As", "In", "In", "In", "In", "As", "As", "As", "As", "In", "In", "In", "In", "As", "As", "As", "As", "In", "In", "In", "In", "As", "As", "As", "As", "In", "In", "In", "In", "As", "As", "As", "As", "In", "In", "In", "In", "As", "As", "As", "As", "In", "In", "In", "In", "In", "As", "Rh", "Rh", "Rh", "As", "As", "Rh", "Rh", "As", "Rh", "Rh", "Rh", "Rh", "Rh", "Hf", "Hf", "Rh", "Rh", "Hf", "Hf", "Hf", "Rh", "Rh", "Rh", "Rh", "Rh", "Rh", "Rh", "Rh", "Rh", "Rh", "Rh", "Hf", "Hf", "Hf", "Hf", "Hf", "Rh", "Rh", "Rh", "Rh", "Rh", "Rh", "Rh", "Rh", "Rh", "Rh", "Rh", "Rh", "Rh", "Rh", "Rh"], "cartesian_positions_angstrom": [[6.366, 4.151, -13.133], [4.732, 7.673, -13.12], [1.174, 5.87, -13.11], [3.0, 2.561, -13.077], [0.403, 3.293, -13.057], [2.211, 8.483, -13.027], [8.212, 0.658, -12.971], [3.792, 5.152, -12.985], [7.244, 6.718, -12.9], [5.6, 1.56, -12.875], [2.774, 6.849, -11.036], [4.668, 3.518, -10.981], [0.894, 2.4, -10.874], [7.884, 4.426, -10.847], [2.094, 4.424, -10.809], [8.252, 6.792, -10.692], [6.63, 2.305, -10.683], [3.776, 0.914, -10.674], [1.049, 8.66, -10.558], [6.541, 8.514, -10.546], [5.494, 5.995, -10.57], [3.773, 4.154, -8.54], [0.495, 4.47, -8.438], [8.299, 0.139, -8.288], [4.983, 8.495, -8.247], [4.309, 6.308, -6.936], [4.318, 2.092, -6.905], [0.007, 6.561, -6.861], [0.004, 2.327, -6.882], [6.478, 2.16, -5.344], [6.478, 6.478, -5.344], [2.16, 2.16, -5.344], [2.16, 6.478, -5.344], [6.478, 4.319, -3.818], [6.478, 0.0, -3.818], [2.16, 4.319, -3.818], [2.16, 0.0, -3.818], [0.0, 0.0, -2.29], [0.0, 4.319, -2.29], [4.319, 0.0, -2.29], [4.319, 4.319, -2.29], [0.0, 2.16, -0.764], [0.0, 6.478, -0.764], [4.319, 2.16, -0.764], [4.319, 6.478, -0.764], [2.16, 6.478, 0.764], [2.16, 2.16, 0.764], [6.478, 6.478, 0.764], [6.478, 2.16, 0.764], [2.16, 0.0, 2.29], [2.16, 4.319, 2.29], [6.478, 0.0, 2.29], [6.478, 4.319, 2.29], [4.319, 4.319, 3.818], [4.319, 0.0, 3.818], [0.0, 4.319, 3.818], [0.0, 0.0, 3.818], [4.319, 6.478, 5.344], [4.319, 2.16, 5.344], [0.0, 6.478, 5.344], [0.0, 2.16, 5.344], [6.472, 2.233, 6.882], [6.496, 6.488, 6.904], [2.177, 2.132, 6.84], [2.135, 6.449, 6.816], [2.244, 8.588, 8.322], [2.042, 4.295, 8.333], [6.568, 0.071, 8.488], [6.49, 4.336, 8.578], [4.132, 4.614, 9.899], [4.336, 8.375, 9.97], [0.26, 0.364, 9.991], [0.149, 3.792, 10.145], [7.074, 6.622, 10.634], [2.962, 2.178, 11.09], [4.4, 6.418, 11.837], [0.781, 1.928, 12.165], [2.376, 4.233, 12.366], [2.084, 6.606, 12.38], [7.061, 1.783, 12.425], [0.091, 7.804, 12.431], [4.844, 2.782, 12.476], [5.989, 4.812, 12.488], [8.343, 4.964, 12.476], [3.356, 0.272, 12.505], [6.044, 8.321, 12.63], [2.768, 2.336, 14.427], [7.902, 0.742, 14.531], [7.133, 6.701, 14.566], [3.731, 4.881, 14.561], [4.444, 7.458, 14.586], [1.153, 5.886, 14.58], [0.296, 3.287, 14.591], [1.83, 8.486, 14.632], [5.269, 1.385, 14.69], [6.318, 4.029, 14.69], [3.611, 0.601, 16.576], [0.189, 7.537, 16.553], [5.396, 5.79, 16.553], [1.961, 4.086, 16.528], [7.124, 2.326, 16.594], [2.798, 6.663, 16.572], [7.998, 4.947, 16.568], [4.508, 3.192, 16.554], [1.051, 1.518, 16.548], [6.24, 8.368, 16.561], [1.923, 8.394, 18.55], [7.113, 6.668, 18.541], [3.65, 4.94, 18.529], [0.202, 3.21, 18.538], [5.375, 1.471, 18.534], [4.514, 7.524, 18.549], [1.067, 5.808, 18.547], [6.239, 4.063, 18.54], [2.783, 2.343, 18.55], [7.984, 0.608, 18.558], [3.673, 0.6, 20.555], [0.231, 7.523, 20.569], [5.377, 5.806, 20.503], [1.898, 4.082, 20.514], [7.102, 2.338, 20.532], [2.791, 6.667, 20.556], [7.955, 4.94, 20.516], [4.514, 3.22, 20.509], [1.077, 1.446, 20.563], [6.267, 8.402, 20.53]]}, "structure_relaxed_in_r2scan": {"lattice_angstrom": [[8.638, 0.0, 0.0], [0.0, 8.638, 0.0], [2.406, -0.976, 35.526]], "species": ["Hf", "Hf", "Hf", "Hf", "Rh", "Rh", "Hf", "Rh", "Rh", "Rh", "As", "Rh", "As", "Rh", "Rh", "As", "As", "In", "Rh", "Rh", "In", "In", "In", "In", "In", "As", "As", "As", "As", "In", "In", "In", "In", "As", "As", "As", "As", "In", "In", "In", "In", "As", "As", "As", "As", "In", "In", "In", "In", "As", "As", "As", "As", "In", "In", "In", "In", "As", "As", "As", "As", "In", "In", "In", "In", "As", "As", "As", "As", "In", "In", "In", "In", "In", "As", "Rh", "Rh", "Rh", "As", "As", "Rh", "Rh", "As", "Rh", "Rh", "Rh", "Rh", "Rh", "Hf", "Hf", "Rh", "Rh", "Hf", "Hf", "Hf", "Rh", "Rh", "Rh", "Rh", "Rh", "Rh", "Rh", "Rh", "Rh", "Rh", "Rh", "Hf", "Hf", "Hf", "Hf", "Hf", "Rh", "Rh", "Rh", "Rh", "Rh", "Rh", "Rh", "Rh", "Rh", "Rh", "Rh", "Rh", "Rh", "Rh", "Rh"], "cartesian_positions_angstrom": [[6.379, 4.136, -13.13], [4.733, 7.656, -13.118], [1.2, 5.887, -13.124], [3.004, 2.559, -13.079], [0.409, 3.291, -13.044], [2.222, 8.481, -13.012], [8.233, 0.65, -12.978], [3.829, 5.13, -12.98], [7.252, 6.704, -12.904], [5.574, 1.555, -12.889], [2.781, 6.841, -11.04], [4.669, 3.484, -10.946], [0.945, 2.367, -10.87], [7.877, 4.416, -10.826], [2.071, 4.428, -10.862], [8.258, 6.802, -10.713], [6.658, 2.286, -10.781], [3.755, 0.899, -10.65], [1.086, 8.653, -10.522], [6.499, 8.494, -10.582], [5.49, 5.972, -10.575], [3.728, 4.186, -8.543], [0.502, 4.485, -8.441], [8.236, 0.146, -8.313], [5.029, 8.532, -8.238], [4.31, 6.341, -6.925], [4.316, 2.124, -6.884], [0.007, 6.57, -6.852], [-0.006, 2.323, -6.877], [6.478, 2.16, -5.344], [6.478, 6.478, -5.344], [2.16, 2.16, -5.344], [2.16, 6.478, -5.344], [6.478, 4.319, -3.818], [6.478, 0.0, -3.818], [2.16, 4.319, -3.818], [2.16, 0.0, -3.818], [0.0, 0.0, -2.29], [0.0, 4.319, -2.29], [4.319, 0.0, -2.29], [4.319, 4.319, -2.29], [0.0, 2.16, -0.764], [0.0, 6.478, -0.764], [4.319, 2.16, -0.764], [4.319, 6.478, -0.764], [2.16, 6.478, 0.764], [2.16, 2.16, 0.764], [6.478, 6.478, 0.764], [6.478, 2.16, 0.764], [2.16, 0.0, 2.29], [2.16, 4.319, 2.29], [6.478, 0.0, 2.29], [6.478, 4.319, 2.29], [4.319, 4.319, 3.818], [4.319, 0.0, 3.818], [0.0, 4.319, 3.818], [0.0, 0.0, 3.818], [4.319, 6.478, 5.344], [4.319, 2.16, 5.344], [0.0, 6.478, 5.344], [0.0, 2.16, 5.344], [6.468, 2.222, 6.868], [6.496, 6.49, 6.923], [2.175, 2.142, 6.854], [2.134, 6.472, 6.824], [2.236, 8.6, 8.339], [2.057, 4.324, 8.333], [6.573, 0.099, 8.458], [6.501, 4.304, 8.538], [4.159, 4.604, 9.918], [4.36, 8.398, 9.975], [0.252, 0.314, 10.068], [0.164, 3.817, 10.165], [7.117, 6.597, 10.707], [2.939, 2.197, 11.067], [4.447, 6.454, 11.835], [0.812, 1.904, 12.232], [2.355, 4.254, 12.372], [2.18, 6.636, 12.448], [7.051, 1.851, 12.503], [0.136, 7.719, 12.501], [4.789, 2.833, 12.501], [5.97, 4.832, 12.529], [8.318, 4.855, 12.538], [3.39, 0.326, 12.52], [6.112, 8.33, 12.634], [2.772, 2.335, 14.44], [7.917, 0.693, 14.53], [7.124, 6.695, 14.582], [3.719, 4.892, 14.589], [4.451, 7.472, 14.561], [1.121, 5.866, 14.574], [0.299, 3.252, 14.634], [1.858, 8.471, 14.661], [5.268, 1.38, 14.699], [6.313, 4.011, 14.692], [3.618, 0.6, 16.593], [0.19, 7.531, 16.554], [5.392, 5.788, 16.569], [1.953, 4.087, 16.535], [7.12, 2.325, 16.6], [2.802, 6.66, 16.568], [7.988, 4.937, 16.576], [4.504, 3.194, 16.557], [1.054, 1.501, 16.565], [6.243, 8.369, 16.574], [1.924, 8.38, 18.561], [7.121, 6.663, 18.553], [3.643, 4.929, 18.54], [0.208, 3.207, 18.556], [5.378, 1.468, 18.546], [4.511, 7.51, 18.552], [1.062, 5.802, 18.549], [6.247, 4.058, 18.552], [2.784, 2.332, 18.559], [7.985, 0.604, 18.565], [3.672, 0.585, 20.562], [0.228, 7.526, 20.594], [5.385, 5.798, 20.5], [1.901, 4.073, 20.534], [7.113, 2.328, 20.552], [2.785, 6.667, 20.566], [7.966, 4.935, 20.531], [4.508, 3.214, 20.522], [1.085, 1.436, 20.588], [6.264, 8.396, 20.524]]}}], "notes_on_the_results": {"notes": ["the chemical potentials given are in the middle of the range that the two crystals allow; the search could add or remove atoms at those, as if from a reservoir, and the interface energy includes what that gained; had the two crystals been their only source, with pure elements left over, the same cells would give about 0.7 J/m², or less if those elements reacted in turn", "at electron barriers under 0.11 eV the Fermi level is inside r²SCAN's own conduction band, whose electrons may hold the barrier up"]}, "run_times": ["structure search with the learned potential PET-MAD (126 atoms): 1,046 s on 16 vCPUs (AMD EPYC).", "r²SCAN relaxation in our DFT code (126 atoms): 217 s on 16 vCPUs (Intel Xeon).", "r²SCAN single point in our DFT code (126 atoms): 1,180 s on 16 vCPUs (AMD EPYC)."]}